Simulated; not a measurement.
{"formula": "LaBiS3", "space_group": "P2_1/m", "property": "dielectric response", "method": {"name": "r²SCAN perturbation theory for the field, and r²SCAN+rVV10 finite displacements for the vibrations, at 0 K", "program": "dft", "known_error": "In our tests of r²SCAN on salts of Pb or Bi, without spin–orbit coupling, the static permittivity was typically 17% from the measured one and up to 68% (12 crystals), and no electronic permittivity under 10 was compared with a measurement."}, "notes": ["The indices and the reflectance, at normal incidence, hold well below the gap and above the vibrations, and the polarisability is by Clausius and Mossotti's relation. A single permittivity is a mean over directions, and the single index and the reflectance follow from the mean electronic permittivity. The principal indices are listed lowest first, and the birefringence is their spread.", "Tensors have x along a and y in the plane of a and b, and a Born tensor is that of the atom at its site's listed position, with a row for each direction of the field. An element's sites are numbered in the structure's order.", "The listed frequencies are harmonic, at Γ and transverse, with each degenerate set given once. Stability away from Γ wasn't calculated.", "The remaining notes are on the crystal's structure and ground state.", "Without spin–orbit coupling, the gap in r²SCAN+rVV10 of a compound of Pb, Bi or Po can be far wider than the real one, as it is in PbTe and Bi₂Te₃.", "With spin–orbit coupling a gap in r²SCAN+rVV10 is usually too narrow, so it needn't be nearer the real one than the gap without."], "structure": {"cell": {"a": 7.97, "b": 4.048, "c": 8.064, "beta": 93.27}, "sites": [["La", "2e", 0.1256, 0.25, 0.2798], ["Bi", "2e", 0.6529, 0.25, 0.1694], ["S", "2e", 0.1205, 0.25, 0.8942], ["S", "2e", 0.6108, 0.25, 0.8223], ["S", "2e", 0.8198, 0.25, 0.4729]], "relaxed_in": "r²SCAN+rVV10", "starting_structure": "a calculated one from the Alexandria database"}, "values": {"static_permittivity": 37.7, "electronic_permittivity": 8.97, "ionic_permittivity": 28.8, "refractive_index": 3.0, "principal_refractive_indices": [2.868, 3.02, 3.095], "birefringence": 0.226, "reflectance_below_the_gap": 0.249, "electronic_polarisability_Å3_per_formula_unit": 22.5, "static_permittivity_tensor": [[30.5, 0, 6.9], [0, 56.8, 0], [6.9, 0, 25.9]], "electronic_permittivity_tensor": [[8.57, 0, 0.43], [0, 9.58, 0], [0.43, 0, 8.77]], "born_charges_e": [{"site": "La", "mean": 4.4, "tensor": [[4.14, 0, -0.44], [0, 4.33, 0], [-0.81, 0, 4.73]]}, {"site": "Bi", "mean": 5.11, "tensor": [[4.75, 0, 1.6], [0, 5.93, 0], [1.74, 0, 4.64]]}, {"site": "S1", "mean": -3.2, "tensor": [[-3.22, 0, -0.49], [0, -4.4, 0], [-0.42, 0, -1.97]]}, {"site": "S2", "mean": -3.34, "tensor": [[-3.79, 0, -0.17], [0, -3.71, 0], [0.34, 0, -2.51]]}, {"site": "S3", "mean": -2.97, "tensor": [[-1.88, 0, -0.51], [0, -2.14, 0], [-0.85, 0, -4.89]]}], "infrared_active_frequencies_cm-1": [50, 99, 111, 127, 143, 167, 186, 196, 208, 219, 256, 307], "permittivity_that_each_adds": [6.54, 1.95, 0.79, 7.95, 6.22, 1.56, 1.25, 2.02, 0.01, 0.0, 0.07, 0.4], "other_optical_frequencies_cm-1": [42, 47, 68, 75, 122, 139, 156, 174, 186, 202, 204, 215, 235, 249, 306], "highest_polar_longitudinal_frequency_cm-1": 349}, "ground_state": {"method": "r²SCAN+rVV10", "program": "dft", "energy_above_hull_meV_per_atom": 45, "magnetic_order": "none"}, "notes_on_the_results": {"notes": ["Of the 28.8 that the ions add to the mean permittivity, 7.95 comes from the vibration at 127 cm⁻¹ (kinetic energy 87% S and 11% La), 6.54 from that at 50 cm⁻¹ (51% Bi, 38% La and 12% S) and 6.22 from that at 143 cm⁻¹ (75% S and 17% La). The polar vibrations' mean frequency, weighted by what each adds and taken over inverse squares, is 87 cm⁻¹.", "The lowest optical vibration's kinetic energy is 99% Bi, and the highest one's 98% S.", "The structure's symmetry forbids piezoelectricity.", "The remaining notes are on the crystal's structure and ground state.", "The crystal lies 45 meV per atom above another structure of this formula, one built by analogy with a form of LaTmS₃, in space group P2_1/m too but with its atoms arranged differently."]}, "run_times": {"this_property": ["r²SCAN+rVV10 finite-difference Γ-point phonons with their ground state (10 atoms, 72 k-points): 2.4 min on 16 vCPUs (Intel Xeon).", "r²SCAN DFPT permittivity and Born charges with their ground state (10 atoms, 72 k-points, further k-points of its own for the field's response): 31 s on 16 vCPUs (AMD EPYC).", "Together these used 46 vCPU-minutes."]}}